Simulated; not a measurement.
{"formula": "Ba2OI2", "space_group": "Ibam", "property": "Bader charges", "method": {"name": "r²SCAN+rVV10, with Bader's analysis of the density", "program": "our DFT code", "known_error": "In our tests on over 100 crystals, our DFT code's and VASP's mean charges of an element differed by 0.01 e in the median, and by about 0.3 e at most, in perchlorates, where our DFT code's match a calculation with all the electrons."}, "notes": ["A Bader charge is not an oxidation state: in a salt it's usually smaller, and in an alloy it also counts how the atoms share the space.", "Our own script averages the atoms' charges, and gives any maximum of the density on a bond between two like atoms of a non-metal or metalloid to those atoms.", "The values leave out spin–orbit coupling.", "The remaining notes are on the crystal's structure and ground state.", "The gap in r²SCAN+rVV10 is typically 20 to 30% too narrow, by our tests.", "With spin–orbit coupling a gap in r²SCAN+rVV10 is usually too narrow, so it needn't be nearer the real one than the gap without."], "structure": {"cell": {"a": 7.445, "b": 14.012, "c": 6.794}, "sites": [["Ba", "8j", 0.174, 0.094, 0], ["O", "4a", 0, 0, 0.25], ["I", "8j", 0.1607, 0.3499, 0]], "relaxed_in": "r²SCAN+rVV10", "starting_structure": "a calculated one from the Materials Project"}, "values": {"mean_charges_e": {"Ba": 1.5, "O": -1.43, "I": -0.79}, "mean_basin_volumes_Å3": {"Ba": 28.3, "O": 16.4, "I": 52.1}}, "ground_state": {"method": "r²SCAN+rVV10", "program": "our DFT code", "energy_above_hull_meV_per_atom": 0, "magnetic_order": "none"}, "run_times": {"this_property": ["Our DFT code, r²SCAN+rVV10 single point with Bader charges (10 atoms, 135 k-points): 31 s on 4 vCPUs (AMD EPYC)."]}}